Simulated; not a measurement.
{"formula": "FeNb3S6", "space_group": "P6_322", "property": "surface energy and work function", "of": {"face": "(1 0 -1 0)", "termination": "FeNb2S4, with Nb2S4 at 1.68 Å beneath it as cut"}, "method": {"name": "r²SCAN on a slab", "program": "dft", "known_error": "In our r²SCAN tests on four faces of Fe and Ni, work functions were 0.25 to 1.0 eV too low, and Fe's mean surface energy matched measurement; other magnets' are untested."}, "notes": ["The slab was started in the crystal's magnetic order, and no other was tried at the face.", "The surface stress is rough: in our test on one face of a metal, it went from 0.8 to 1.9 N/m with the mesh and the thickness.", "The moments are sizes, for each element's outermost atoms, however deep those lie. Each is within a sphere whose radius is about 0.4 of its atom's shortest bond, so a change in that bond at the face changes the value by that alone.", "The slab is bare and stoichiometric. A learned potential (PET-OMat) chose its cut and starting positions, from which r²SCAN relaxed it. A reconstruction may have been missed, and no other thickness was tried.", "The remaining notes are on the crystal's structure and ground state.", "Without a U, r²SCAN can turn an insulating sulfide or selenide with moments into a metal, as r²SCAN did GaV₄S₈ in our tests, though most such metals had no gap in HSE06 either.", "r²SCAN can give a metal moments that are too large, or that the real one lacks, and can choose the wrong order."], "caution": "The crystal's structure or ground state is in some doubt; see the notes after the results.", "values": {"surface_energy_J_per_m2": 1.48, "work_function_eV": 4.41, "tensile_surface_stress_averaged_over_directions_N_per_m": 0.1, "outer_atoms_move_out_from_slab_middle_A": {"S": {"least": 0.06, "greatest": 0.2}, "Nb": -0.28, "Fe": -0.48}, "moment_within_spheres_of_topmost_atoms_μB": {"Fe": 3.09}, "their_moment_within_spheres_in_the_crystal_μB": {"Fe": 3.26}}, "structure": {"cell": {"a": 5.805, "c": 12.242}, "sites": [["Fe", "2c", "1/3", "2/3", 0.25], ["Nb", "2a", 0, 0, 0], ["Nb", "4f", "1/3", "2/3", 0.5021], ["S", "12i", -0.001, 0.3321, 0.6275]], "relaxed_in": "r²SCAN", "starting_structure": "a measured one from the Crystallography Open Database", "slab": {"atoms": 120, "thickness_A": 15.1, "surface_cell": {"a": 11.61, "b": 13.55, "gamma": 115.3}}}, "ground_state": {"method": "r²SCAN", "program": "dft", "energy_above_hull_meV_per_atom": 0, "magnetic_order": "antiferromagnetic"}, "notes_on_the_results": {"notes": ["The cut breaks 11.3 Nb–Nb (3.34 to 3.36 Å), 11.3 Nb–S (2.47 to 2.50 Å) and 5.6 Fe–S (2.44 to 2.46 Å) bonds per nm², for the two new faces together.", "Another cut of this face gives 1.42 J/m², as the mean of its two sides.", "The remaining notes are on the crystal's structure and ground state.", "In its magnetic order, a distortion shifts atoms by up to 0.01 Å, which is averaged out in the structure that is given."]}, "run_times": {"this_property": ["The learned potential PET-OMat, first guess at the structure, which DFT may not use (40 atoms): 9 s on 4 vCPUs (AMD EPYC).", "The learned potential PET-OMat, screening and relaxations of candidate slabs, 5 runs: from 9 s (at most 96 atoms) to 2.6 min (at most 153 atoms, 3 faces) on 16 vCPUs (AMD EPYC), summing to 7.3 min.", "r²SCAN relaxation in a fixed cell (40 atoms, 28 k-points, spin-polarised, cell with vacuum, 5 steps): 15 s on one H100 GPU.", "r²SCAN relaxation in a fixed cell (40 atoms, 28 k-points, spin-polarised, cell with vacuum, 7 steps): 5.8 min on 16 vCPUs (AMD EPYC).", "r²SCAN single point (40 atoms, 60 k-points, spin-polarised, cell with vacuum): 4.0 min on 16 vCPUs (AMD EPYC).", "r²SCAN single point (40 atoms, 360 k-points, spin-polarised): 7.0 min on 32 vCPUs (AMD EPYC).", "r²SCAN single point (40 atoms, 60 k-points, spin-polarised, cell with vacuum): 16 s on one H100 GPU.", "r²SCAN relaxation in a fixed cell, 3 runs (120 atoms, 12 k-points, spin-polarised, cell with vacuum): from 11 min (6 steps) to 25 min (7 steps) on 32 vCPUs (Intel Xeon), summing to 50 min.", "r²SCAN relaxation in a fixed cell, 2 runs (80 atoms, 21 k-points, spin-polarised, cell with vacuum): 27 min (12 steps) and 59 min (21 steps) on 16 vCPUs (Intel Xeon).", "r²SCAN single point, 7 runs (spin-polarised): from 4.6 min (40 atoms, 260 k-points) to 31 min (120 atoms, 20 k-points, cell with vacuum) on 16 vCPUs, summing to 1.8 h.", "Together these used 87 vCPU-hours and 30 s of an H100.", "These runs were for 7 cuts of its faces together."]}}